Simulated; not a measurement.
{"formula": "BaHgS2", "space_group": "Pmc2_1", "property": "relaxed structure and ground state", "method": {"name": "r²SCAN0", "program": "dft", "in_general": "The crystal is relaxed with density functional theory in a plane-wave PAW code, using r²SCAN0, a hybrid of r²SCAN with a quarter of exact exchange, with spin. DFT starts from a learned potential's guess (PET-MAD or PET-OMat) where that lies near the starting structure, and from the starting structure too where the guess goes far. A few collinear magnetic orders are tried wherever a moment survives, and the relaxation keeps the starting symmetry unless such an order lowers it. All this is at 0 K, for perfectly ordered crystals, without zero-point energy, spin–orbit coupling, a Hubbard U or long-range dispersion forces. Here r²SCAN relaxes each crystal first and searches its magnetic orders. r²SCAN0 then relaxes it again on a coarser k-mesh, and its energy is corrected to the usual mesh by the change that r²SCAN shows between the two. In HSE06, where we tested it, that leaves an error of about 2 meV per atom in an insulator, and up to 20 in a metal. Where both functionals give a crystal no moments and a gap of over 0.15 eV, and r²SCAN shows that the coarser mesh displaces its structure, that is corrected in the same way."}, "values": {"volume_Å3_per_atom": 28.26, "density_g_per_cm3": 5.91, "formation_energy_eV_per_atom": -1.476, "band_gap_eV": 2.85, "least_direct_gap_eV": 2.9, "magnetic_order": "none"}, "structure": {"cell": {"a": 4.231, "b": 14.463, "c": 7.388}, "sites": [["Ba", "2a", 0, 0.101, 0], ["Ba", "2a", 0, 0.3901, 0.3245], ["Hg", "2b", 0.5, 0.1415, 0.5024], ["Hg", "2b", 0.5, 0.3529, 0.8397], ["S", "2a", 0, 0.2203, 0.6107], ["S", "2b", 0.5, 0.0169, 0.2765], ["S", "2b", 0.5, 0.2635, 0.1026], ["S", "2b", 0.5, 0.4675, 0.6171]], "relaxed_in": "r²SCAN0", "starting_structure": "a measured one from the Crystallography Open Database", "before_relaxation": {"space_group": "Pmc2_1", "cell": {"a": 4.217, "b": 14.409, "c": 7.335}, "sites": [["Ba", "2a", 0, 0.102, 0], ["Ba", "2a", 0, 0.391, 0.3233], ["Hg", "2b", 0.5, 0.1409, 0.5019], ["Hg", "2b", 0.5, 0.351, 0.8359], ["S", "2a", 0, 0.222, 0.6129], ["S", "2b", 0.5, 0.0164, 0.2757], ["S", "2b", 0.5, 0.2628, 0.1047], ["S", "2b", 0.5, 0.4682, 0.6138]]}}, "measured": ["Measured at an unlisted temperature: a = 4.217 Å, b = 14.409 Å and c = 7.335 Å (Wu et al., Inorganic Chemistry, 2015; COD 4342638). The relaxed volume is 1.4% larger. In the measured cell, the relaxed fractional coordinates put every atom within 0.04 Å of its measured place."], "notes_on_the_results": {"notes": ["Relaxed BaHgS₂: space group Pmc2_1, 16 atoms in the primitive cell, 28.26 Å³ per atom, 5.91 g/cm³", "Neighbours: Ba1 has 7 S (4 at 3.18, 2 at 3.25 and 1 at 3.35 Å). Ba2 has 7 S (2 at 3.23, 3 at 3.24 and 2 at 3.33 Å). Hg1 has 4 S (1 at 2.46, 2 at 2.53 and 1 at 3.06 Å) [HgS₃ trigonal plane; 1 more S at 3.44 Å]. Hg2 has 2 S at 2.33 and 2.34 Å (168° apart) [3 more S at 3.31 to 3.32 Å]. S1 has 2 Hg at 2.53 Å (113° apart) and 2 Ba at 3.24 and 3.35 Å. S2 has 2 Hg at 2.46 and 3.06 Å and 4 Ba at 3.18 Å. S3 and S4 have 1 Hg at 2.33 to 2.34 Å and 4 Ba at 3.23 to 3.33 Å. The shortest Hg–Hg distance is 3.94 Å.", "Formation energy: −1.476 eV per atom, from bcc Ba (space group Im-3m), bcc Hg (space group Im-3m; r²SCAN0 puts this form 18 meV per atom lower than α-Hg) and orthorhombic S₈ (space group Fddd).", "Magnetism: no moments.", "r²SCAN had relaxed the crystal to 28.45 Å³ per atom.", "Band gap (r²SCAN0): 2.85 eV, indirect, from a point near k = (0.05, 0, 0) to the zone-boundary point k = (0, 0.5, 0). At their nearest, the two edges' k-points lie 0.23 Å⁻¹ apart. The least direct gap is 2.90 eV, at the zone-boundary point k = (0, 0.5, 0). On this structure r²SCAN's gap is 1.52 eV, and its least direct gap is 1.55 eV. Here k is in the reciprocal axes of the conventional cell."]}, "run_times": {"this_calculation": ["r²SCAN single point, 4 runs (16 atoms): from 15 s (18 k-points) to 34 s (96 k-points) on 4 vCPUs, summing to 97 s.", "r²SCAN relaxation (16 atoms, 24 k-points, 5 steps): 22 s on 4 vCPUs (AMD EPYC).", "r²SCAN0 relaxation (16 atoms, 18 k-points, 5 steps): 82 s on 16 vCPUs (AMD EPYC).", "r²SCAN single point with band energies (16 atoms, 24 k-points, bands at 44 k-points): 12 s on 16 vCPUs (AMD EPYC).", "r²SCAN single point with band energies, 2 runs (16 atoms, 24 k-points): 19 s (bands at 7 k-points) and 21 s (bands at 8 k-points) on 4 vCPUs (AMD EPYC).", "r²SCAN0 single point with band energies (16 atoms, 30 k-points, bands at 2 k-points): 49 s on 16 vCPUs (AMD EPYC).", "Together these used 49 vCPU-minutes."]}}